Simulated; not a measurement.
{"material": "amorphous Ge₃₂Si₂₆Ti₂₂Ta₂₀ oxide", "nominal_atomic_percent": {"Ge": 10.32, "O": 67.74, "Si": 8.39, "Ta": 6.45, "Ti": 7.1}, "how_its_cells_were_made": "The learned potential PET-MAD-S 1.6 cooled 6 melts of about 98 atoms (starting temperature 3600 to 4100 K) at 79 to 89 K/ps, with its pressure corrected to DFT's, to 45% of their starting temperature, and then to 300 K in a few ps. VASP, in r²SCAN+rVV10 without spin, then relaxed each glass's atoms and volume at 0 K. Springs kept the hot anions from pairing. So fast a quench leaves more disorder than a real glass has, and the composition may really crystallise or unmix.", "cells": 6, "density": {"method": "The volume that VASP's r²SCAN+rVV10 gave after the learned potential's quench.", "known_error": "It was 4% from the measured density (root mean square) in 45 oxide glasses and dense films.", "g_per_cm3": 4.2}, "thermal_conductivity": {"method": "Calculated by the harmonic theory of Allen and Feldman, in r²SCAN+rVV10 without spin, by our plane-wave PAW DFT code. That relaxed each cell's atoms again at its volume, to 0.003 eV/Å, and found its force constants by perturbation theory, at 500 eV and Γ. They were interpolated to 4×4×4 wavevectors, with the long-ranged forces of the Born charges. A mode's diffusivity sums its couplings to the others by the heat flux, and we gave that sum's delta function a Gaussian's standard deviation of 1.2 to 1.3 meV, which is four spacings of the lower half of the modes. The modes have Bose–Einstein statistics, and the structure is frozen at every temperature. Anharmonicity, the long free paths of sound waves, any electrons' heat and a film's interfaces are left out.", "known_error": "It usually reads low, and it failed its check on films. For about 55 bulk oxide glasses at room temperature, it gave a median 0.8 of the measured value, and 0.65 to 1.1 for eight in ten. About a quarter of those were measured as diffusivities, which we multiplied by our own heat capacities. For 19 oxide and nitride films the median was 0.8 too, but that range was 0.5 to 1.6, and it predicted the changes between one laboratory's films no better than assuming none. In–Zn and In–Ga–Zn oxides read 0.45 to 0.75, and no oxide of Hf or Zr could be checked. Other temperatures are nearly unchecked, and the cold values can be much lower still, as Si₃N₄'s was at 100 K.", "numerical_tests": "In tests on three to fourteen oxide cells each, other k-points, a higher cutoff or HSE06 moved the value at 300 K by under 2%. Twice the atoms moved Al₂O₃'s by 2%, and SiO₂'s by −1 ± 8%. VASP's force constants, with our own sum, agreed within 3% in two cells.", "at_300_k_w_per_m_k": 0.674, "its_standard_error_over_the_cells": 0.02, "by_cell_at_300_k_w_per_m_k": {"1": 0.767, "2": 0.719, "3": 0.642, "4": 0.669, "5": 0.634, "6": 0.612}, "thermal_diffusivity_at_300_k_mm2_per_s": 0.336, "by_temperature_w_per_m_k": {"100 K": 0.379, "150 K": 0.497, "200 K": 0.575, "250 K": 0.631, "300 K": 0.674, "400 K": 0.733, "500 K": 0.77, "600 K": 0.794}}, "minimum_thermal_conductivity": {"method": "Cahill and Pohl's formula, for comparison, with the speeds of sound from Voigt's averages of VASP's r²SCAN+rVV10 elastic constants. For those a learned potential proposed how the ions follow a strain.", "known_error": "For about 75 oxides and nitrides, the value at 300 K was a median 1.0 times the measured one, and 0.7 to 1.6 for eight in ten. Such cells' Young's moduli average about a fifth under the measured ones, so the speeds are probably a tenth low.", "longitudinal_and_transverse_speeds_km_per_s": [4.36, 2.52], "at_300_k_w_per_m_k": 0.82, "at_high_temperature_w_per_m_k": 0.89}, "thermodynamics": {"method": "Our harmonic sums over the same r²SCAN+rVV10 modes of our DFT code, at constant volume.", "known_error": "They weren't checked against measurements. They leave out anharmonicity, expansion, the glass transition and the configurational entropy.", "heat_capacity_j_per_g_k": {"100 K": 0.196, "150 K": 0.292, "200 K": 0.368, "250 K": 0.429, "300 K": 0.477, "400 K": 0.546, "500 K": 0.589, "600 K": 0.617}, "vibrational_entropy_at_300_k_j_per_k_and_mole_of_atoms": 18.0, "zero_point_energy_mev_per_atom": 83.2}, "vibrations": {"method": "Our sums over the same harmonic r²SCAN+rVV10 modes and Allen–Feldman diffusivities of our DFT code, with the cells pooled. A participation ratio is 1 where all atoms share a mode's energy equally.", "known_error": "They weren't checked against measurements. In four cells of various glasses, VASP's wavenumbers agreed within about 5 cm⁻¹ (root mean square). So small a cell describes the lowest band poorly, and overstates a localised mode's participation ratio.", "columns": ["per cent of the modes", "their mean diffusivity in mm²/s", "per cent of the conductivity at 300 K", "their mean participation ratio at Γ", "per cent of the infrared intensity at Γ, by the Born charges of every cell"], "by_wavenumber_per_cm": {"0 to 100": [9.1, 0.638, 24.9, 0.32, 0.3], "100 to 200": [15.2, 0.45, 28.5, 0.43, 1.8], "200 to 300": [16.4, 0.339, 21.6, 0.43, 6.9], "300 to 400": [12.6, 0.242, 10.6, 0.37, 8.2], "400 to 500": [9.7, 0.157, 4.6, 0.26, 7.7], "500 to 600": [7.5, 0.121, 2.3, 0.18, 7.8], "600 to 700": [7.3, 0.139, 2.1, 0.17, 13.8], "700 to 800": [5.5, 0.199, 1.8, 0.15, 17.1], "800 to 900": [5.4, 0.236, 1.6, 0.16, 15.0], "900 to 1000": [5.5, 0.23, 1.2, 0.15, 11.6], "1000 to 1100": [4.9, 0.207, 0.7, 0.12, 8.2], "1100 to 1200": [0.9, 0.106, 0.1, 0.05, 1.6], "1200 to 1300": [0.1, 0.008, 0.0, 0.04, 0.1]}}, "dielectric_response": {"method": "Perturbation theory in r²SCAN+rVV10 by our DFT code, on a shifted 2×2×2 mesh, with the ions' part from the harmonic modes at Γ. One soft mode can dominate that part in a cell, so these are medians over every cell.", "known_error": "These weren't themselves checked against measurements. In 356 oxide cells both constants were a median 2% above those of a method in VASP, whose static constant erred by about 25% against measured oxides. That one was 1.6 to 1.8 times too high for five of nine films with much La or Zr, and only 0.4 to 0.6 of the four highest measured constants, those of Nb₂O₅, SrTa₂O₆, LaLuO₃ and a bismuth borate.", "electronic_dielectric_constant": 3.23, "static_dielectric_constant": 9.14, "mean_born_charges_e": {"Ge": 3.58, "O": -1.99, "Si": 3.66, "Ta": 5.53, "Ti": 4.46}}, "run_times": ["r²SCAN+rVV10 relaxation, perturbation theory with a field and Allen–Feldman sums in our DFT code, 6 runs (96 to 103 atoms): 451 to 679 s each on 16 vCPUs (AMD EPYC)."]}